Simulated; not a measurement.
{"formula": "Rh4Ge3Sb", "space_group": "Pm", "property": "Mössbauer parameters", "of": {"nucleus": "121Sb"}, "method": {"name": "r²SCAN", "program": "dft", "known_error": "In our tests its isomer shifts missed 16 measured ones by 0.5 mm/s on average, and its quadrupole couplings missed 83 measured ones of various elements, three of them Sb's, by 10% in the median."}, "notes": ["The parameters are for atoms at rest. Velocities are for the γ ray of 37.13 keV. The coupling is eQVzz, for the ground level's tabulated quadrupole moment Q of −543 mb (Stone, IAEA, INDC(NDS)-0833, 2021).", "The isomer shift is against InSb, from the density at the nucleus by a straight line that is fitted to the measured shifts of 16 sites. In our tests that line put InSb itself at +0.47 mm/s, and not at zero. How well it ranks similar crystals hasn't been tested.", "Spin–orbit coupling is left out, which can move the gradients at and beside Sb. In our tests it moved some heavy elements' by next to nothing, and Bi's in Bi₂Se₃ by over half."], "values": {"sites": {"Sb": {"isomer_shift_mm_per_s": 1.51, "quadrupole_coupling_mm_per_s": 6.0, "Vzz_1e21_V_per_m2": -13.7, "asymmetry": 0.07, "Vzz_axis": "at 43° to its shortest bond (to Rh)"}}}, "structure": {"cell": {"a": 5.671, "b": 3.524, "c": 6.433, "beta": 90.13}, "sites": [["Rh", "1a", 0, 0, 0], ["Rh", "1a", 0.4876, 0, 0.891], ["Rh", "1b", -0.0043, 0.5, 0.421], ["Rh", "1b", 0.4903, 0.5, 0.5028], ["Ge", "1a", 0.2875, 0, 0.2891], ["Ge", "1a", 0.8011, 0, 0.6318], ["Ge", "1b", 0.1829, 0.5, 0.7778], ["Sb", "1b", 0.68, 0.5, 0.1292]], "relaxed_in": "r²SCAN", "starting_structure": "a calculated one from the Open Quantum Materials Database"}, "ground_state": {"method": "r²SCAN", "program": "dft", "energy_above_hull_meV_per_atom": 22, "magnetic_order": "none"}, "notes_on_the_results": {"notes": ["By Löwdin's projections, Sb's valence shell holds 1.52 s and 3.15 p electrons, of which the p orbital along the axis of Vzz holds 1.12 electrons, and the two across it 1.01 each on average. These counts move charge from anions to cations, so they compare only between sites with like neighbours, and to about 0.03 electron. In our tests an imbalance of under 0.2 electron followed the gradient poorly. In a few test crystals an s electron was worth about −19 mm/s of shift, and a p electron +1.", "The remaining notes are on the crystal's structure and ground state.", "The crystal lies 22 meV per atom above another structure of this formula, one from our own calculations in space group Pmc2_1."]}, "run_times": {"this_property": ["r²SCAN single point with electric field gradients, 2 runs (8 atoms): 29 s (1,400 k-points) and 68 s (3,060 k-points) on 16 vCPUs (AMD EPYC).", "r²SCAN single point (8 atoms, 672 k-points): 25 s on 16 vCPUs (AMD EPYC).", "Together these used 33 vCPU-minutes."]}}